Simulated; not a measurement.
{"formula": "YCu8Zn4", "space_group": "I4/mmm", "property": "relaxed structure and formation energy", "method": {"name": "r²SCAN", "program": "dft", "known_error": "On alloys and other crystals with few anions or none in our tests, it missed measured formation enthalpies by 0.05 eV per atom and volumes by 1.5% on average. Its competing phases and elements may have used any of our builds. Put on one zero, their energies agreed within 0.13 meV per atom in nine of ten, but about one magnetic run in fifty ended in another state."}, "notes": ["A learned potential took the relaxation's first steps, and DFT finished it. No distortion of lower symmetry was looked for, except any that an order of spins or orbitals brings, so the crystal may be unstable against one.", "The hull is built from a list of measured and predicted phases of these elements, in the same method. Most of those were relaxed by a learned potential and then loosely by DFT, which in a few left the potential's cell as it was.", "In our tests the cohesive energies of 22 transition metals missed by 0.4 eV per atom on average, and a compound carries its elements' errors in proportion.", "The states at the Fermi level are averaged over about 0.1 eV.", "A label such as Cu1 counts that element's sites, in the structure's order.", "The formation energy is relative to hcp Y (ferromagnetic in r²SCAN, unlike the real metal; the moments lower that metal by about 40 meV per Y atom), fcc Cu and hcp Zn.", "Our list of phases has no other structure of this formula, so none was compared."], "structure": {"cell": {"a": 8.535, "c": 4.831}, "sites": [["Y", "2a", 0, 0, 0], ["Cu", "8i", 0.357, 0, 0], ["Cu", "8j", 0.2781, 0.5, 0], ["Zn", "8f", 0.25, 0.25, 0.25]], "relaxed_in": "r²SCAN", "before_relaxation": {"source": "a calculated one from the Alexandria database", "space_group": "I4/mmm", "cell": {"a": 8.62, "c": 4.933}, "sites": [["Y", "2a", 0, 0, 0], ["Cu", "8i", 0.3558, 0, 0], ["Cu", "8j", 0.281, 0.5, 0], ["Zn", "8f", 0.25, 0.25, 0.25]]}}, "values": {"formation_energy_eV_per_atom": -0.139, "energy_above_hull_meV_per_atom": 43, "cohesive_energy_eV_per_atom": 3.31, "band_gap_eV": 0.0, "states_at_fermi_level_per_eV_per_atom": 0.33, "unenhanced_sommerfeld_coefficient_mJ_per_K2_per_mol_of_atoms": 0.79, "density_g_per_cm3": 8.1, "volume_Å3_per_atom": 13.53, "magnetic_order": "none", "dimensions_of_bonding": 3, "is_polar": false, "nearest_neighbours_Å": {"Zn–Zn": 2.42, "Cu–Cu": 2.44, "Cu–Zn": 2.46, "Y–Cu": 3.05}, "neighbours": {"Y": "12 Cu (4 at 3.05 and 8 at 3.07 Å) and 8 Zn at 3.25 Å", "Cu1": "9 Cu at 2.44 to 2.97 Å, 4 Zn at 2.62 Å and 1 Y at 3.05 Å", "Cu2": "4 Zn at 2.46 Å, 6 Cu (2 at 2.67 and 4 at 2.68 Å) and 2 Y at 3.07 Å [distorted icosahedron]", "Zn": "2 Zn at 2.42 Å, 8 Cu (4 at 2.46 and 4 at 2.62 Å) and 2 Y at 3.25 Å [icosahedron]"}, "lowest_mixture_of_other_formulas": [{"formula": "Cu3Zn", "space_group": "Pm-3m", "share_of_atoms": 0.538, "formation_energy_eV_per_atom": -0.076, "structure_is_by_analogy": true}, {"formula": "Y2Cu5Zn5", "space_group": "Pmmm", "share_of_atoms": 0.231, "formation_energy_eV_per_atom": -0.319, "structure_is_by_analogy": true}, {"formula": "YCu3Zn2", "space_group": "Cmmm", "share_of_atoms": 0.231, "formation_energy_eV_per_atom": -0.295, "structure_is_by_analogy": true}], "energy_above_that_mixture_meV_per_atom": 43}, "notes_on_the_results": {"notes": ["No lower state came from starting with parallel spins."]}, "run_times": {"relaxation_and_ground_state": ["The learned potential PET-MAD, first guess at the structure, which DFT may not use (13 atoms): 13 s on 4 vCPUs (AMD EPYC).", "r²SCAN single point, 5 runs (13 atoms): from 9 s (160 k-points, light settings) to 21 s (500 k-points) on 4 vCPUs, summing to 74 s.", "r²SCAN relaxation, 2 runs (13 atoms): 9 s (500 k-points, 4 steps) and 18 s (256 k-points, 5 steps) on 16 vCPUs.", "r²SCAN single point with band energies (13 atoms, 256 k-points, bands at 140 k-points): 26 s on 16 vCPUs (Intel Xeon).", "Together these used 20 vCPU-minutes."]}}